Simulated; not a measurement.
{"formula": "NbMoO4", "space_group": "Cmmm", "property": "surface energy and band edges", "of": {"face": "(1 0 0)", "termination": "O, with NbMoO2 at 1.41 Å beneath it as cut"}, "method": {"name": "r²SCAN+U (U = 2.7 eV on Mo) on a slab, with HSE06 for the band edges that are marked so", "program": "dft"}, "notes": ["The cut breaks 9.4 Nb–O (1.96 Å) bonds per nm², for the two new faces together.", "With a U, the d or f electrons at a face may have several states, and no other was sought.", "The slab is bare and stoichiometric. A learned potential (PET-OMat) chose its cut and starting positions, from which r²SCAN+U relaxed it, with its middle held.", "The remaining notes are on the crystal's structure and ground state.", "The gap in r²SCAN+U may be too narrow, but a U on Mo or W can also open a gap in a crystal that is really a metal.", "r²SCAN+U can choose the wrong magnetic order, or give one to a crystal that really has none."], "caution": "Some of these results are doubtful; see the notes after them.", "structure": {"cell": {"a": 6.738, "b": 6.817, "c": 3.126}, "sites": [["Nb", "2a", 0, 0, 0], ["Mo", "2c", 0.5, 0, 0.5], ["O", "4g", 0.2902, 0, 0], ["O", "4j", 0, 0.187, 0.5]], "relaxed_in": "r²SCAN+U (U = 2.7 eV on Mo)", "starting_structure": "a calculated one from the Materials Project", "slab": {"atoms": 72, "thickness_A": 20.2, "surface_cell": {"a": 6.25, "b": 6.82, "gamma": 90.0}}}, "values": {"surface_energy_J_per_m2": null, "ionisation_energy_eV": null, "electron_affinity_eV": null}, "ground_state": {"method": "r²SCAN+U", "program": "dft", "energy_above_hull_meV_per_atom": 13, "magnetic_order": "antiferromagnetic"}, "notes_on_the_results": {"notes": ["The slab, or the cell that it's set against, may not have kept the crystal's state of spins and orbitals, since the slab has under a quarter of that cell's gap. So its figures are unreliable, and none is given as a value.", "The remaining notes are on the crystal's structure and ground state.", "The crystal lies 13 meV per atom above another structure of this formula, one from our own calculations in space group I4_1md.", "A U works against bonds between atoms of Mo or W, and favours moments in their place: in our tests with r²SCAN, it removed the pairs of MoO₂'s measured structure, and took the real La₂Mo₂O₇ from 9 to 67 meV per atom above the hull. Here such atoms have moments and lie near enough to bond, so those moments, the structure and any gap may be false, and the crystal may seem more stable than it is."], "on_the_method": {"known_error": "None applies, since it gives no value."}}, "run_times": {"this_property": ["The learned potential PET-OMat, first guess at the structure, which DFT may not use (12 atoms): 7 s on 4 vCPUs (Intel Xeon).", "The learned potential PET-OMat, screening and relaxations of candidate slabs, 3 runs (at most 96 atoms): from 67 s (1 face) to 4.6 min (13 faces) on 16 vCPUs, summing to 7.3 min.", "r²SCAN+U relaxation in a fixed cell, 2 runs (16 k-points, spin-polarised, cell with vacuum): 5 s (48 atoms, 5 steps) and 7 s (72 atoms, 6 steps) on one H100 GPU.", "r²SCAN+U relaxation in a fixed cell, 5 runs (spin-polarised, cell with vacuum): from 57 s (48 atoms, 10 k-points, 7 steps) to 5.1 min (48 atoms, 16 k-points, 20 steps) on 16 vCPUs (AMD EPYC), summing to 14 min.", "r²SCAN+U single point, 4 runs (spin-polarised): from 11 s (12 atoms, 250 k-points) to 3.5 min (48 atoms, 25 k-points, cell with vacuum) on 4 vCPUs, summing to 4.9 min.", "r²SCAN+U single point (72 atoms, 25 k-points, spin-polarised, cell with vacuum): 5 s on one H100 GPU.", "r²SCAN+U single point, 7 runs (spin-polarised): from 20 s (48 atoms, 8 k-points, cell with vacuum) to 3.0 min (72 atoms, 72 k-points, cell with vacuum) on 16 vCPUs (AMD EPYC), summing to 7.8 min.", "r²SCAN+U single point with band energies, 2 runs (72 atoms, spin-polarised, cell with vacuum): 78 s (25 k-points, bands at 16 k-points) and 2.2 min (18 k-points, bands at 22 k-points) on 16 vCPUs (AMD EPYC).", "r²SCAN+U single point with band energies, 2 runs (12 atoms, bands at 1 k-point, spin-polarised): 5 s (54 k-points) and 10 s (180 k-points) on 4 vCPUs.", "HSE06 single point with band energies (12 atoms, 54 k-points, bands at 5 k-points, spin-polarised): 27 s on 16 vCPUs (AMD EPYC).", "PBEsol+U single point (12 atoms, 3×3×3 k-mesh, spin-polarised): 4 s on 4 vCPUs (Intel Xeon 6975P-C).", "HSE06 single point, 4 runs (spin-polarised): from 50 s (12 atoms, 54 k-points) to 2.0 h (48 atoms, 12 k-points, cell with vacuum) on 16 vCPUs, summing to 3.7 h.", "Together these used 69 vCPU-hours and 17 s of an H100.", "These runs were for 3 cuts of its faces together."]}}